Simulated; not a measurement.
{"formula": "InGeTe3", "space_group": "R-3", "property": "spin–orbit splittings at the band edges", "method": {"name": "r²SCAN with spin–orbit coupling", "program": "dft", "known_error": "In our tests on 11 semiconductors with no atom heavier than tellurium, r²SCAN's split-off energies were typically 5% under the measured ones (in Carrier and Wei, arXiv:cond-mat/0403409), while its gaps are usually too narrow, and its spin splittings have had only one test against measurement (Sakano et al., arXiv:1205.3005)."}, "notes": ["The bands, and so the gap, were made self-consistent with spin–orbit coupling, with no atom moved.", "The crystal has an inversion, which with time reversal keeps every level twofold, so no band's spins are split.", "Coordinates of k are in the reciprocal axes of the conventional cell.", "The remaining notes are on the crystal's structure and ground state.", "Without spin–orbit coupling, a narrow gap in r²SCAN+rVV10 of a compound of Sb, Te, Hg or Tl can be too wide as well as too narrow.", "With spin–orbit coupling a gap in r²SCAN+rVV10 is usually too narrow, so it needn't be nearer the real one than the gap without."], "values": {"r²SCAN_gap_without_the_coupling_eV": 0.89, "r²SCAN_gap_with_the_coupling_eV": 0.74, "valence_top_at": "zone-boundary point k = (0, 0, 1.5)", "conduction_bottom_at": "Γ", "valence_spin_splitting_meV": 0, "valence_spin_splitting_coefficient_α_eV_Å": 0, "conduction_spin_splitting_meV": 0, "conduction_spin_splitting_coefficient_α_eV_Å": 0}, "structure": {"cell": {"a": 7.144, "c": 21.591}, "sites": [["In", "6c", 0, 0, 0.1664], ["Ge", "6c", 0, 0, 0.4442], ["Te", "18f", 0.0012, 0.348, 0.4119]], "relaxed_in": "r²SCAN+rVV10", "starting_structure": "a calculated one from the Open Quantum Materials Database"}, "ground_state": {"method": "r²SCAN+rVV10", "program": "dft", "energy_above_hull_meV_per_atom": 0, "magnetic_order": "none"}, "notes_on_the_results": {"notes": ["Without the coupling, neither edge is a threefold level that lies clear of the other bands, so no split-off energy is given."]}, "run_times": {"this_property": ["r²SCAN single point, 2 runs (10 atoms): 7 s (50 k-points) and 13 s (128 k-points) on 4 vCPUs (AMD EPYC).", "r²SCAN single point with band energies, 2 runs (10 atoms, 81 k-points): 7 s (bands at 60 k-points) and 8 s (bands at 88 k-points) on 16 vCPUs (AMD EPYC).", "r²SCAN single point with band energies, 4 runs (10 atoms, 81 k-points): from 10 s (bands at 7 k-points) to 23 s (bands at 19 k-points) on 4 vCPUs, summing to 56 s.", "r²SCAN+SOC single point with band energies (10 atoms, 4×4×4 k-mesh, with a search for the band edges over many further k-points): 15 s on 16 vCPUs (AMD EPYC).", "Together these used 13 vCPU-minutes."]}}